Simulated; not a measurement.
{"property": "capture of carriers at a defect's level", "host": "zinc-blende BAs", "formula": "BAs", "space_group": "F-43m", "defect": "Ni on a site of B", "symbol": "Ni_B", "level": "(0/-1)", "series": ["Capture at the levels of Ni_B in zinc-blende BAs", "Capture at the (0/-1) level of Ni_B in zinc-blende BAs, alone and with a neighbouring defect", "Capture at the (0/-1) level of defects on a site of B in zinc-blende BAs", "Capture at the (0/-1) level of Ni on a cation's site, in several hosts"], "method": "Every value is calculated by DFT, and not measured, in our plane-wave PAW DFT code. Each is under its method's name: the screened hybrid HSE06; DD-r²SCAN, which is r²SCAN with a share of 1/ε∞ = 0.107 of unscreened exact exchange; the middle-range hybrid HISS; or plain r²SCAN, whose gap is too narrow. The cell has 216 sites, on r²SCAN's lattice, with a shifted 2×2×2 k-mesh and smooth cutoffs centred on 360 eV (HSE06 and HISS) and 480 eV (DD-r²SCAN and r²SCAN). The defect's runs and the band edges take large frozen cores for As. Each charge's start came from a search of many sites, shapes and spins in r²SCAN and HSE06. HSE06 relaxed those starts. To find two states that a downhill path joins, one charge's structure is then given the other charge and relaxed. Each method relaxed both states at those spins, and followed each along the line through the minima, with closed shells kept unpolarised. Lower electronic states were searched for at both minima's structures, and not at the other points. The points take a looser SCF tolerance than the default, which moved a test's energy by under 0.2 meV. Where the carrier leaves its orbital on the defect, the difference of the two curves is extended as a straight line. Levels have Kumagai and Oba's correction (Phys. Rev. B 89, 195205), and count from that method's own band edges. The ions beyond the cell are added, as a second vibration that a point charge displaces, to the relaxation energies, Huang–Rhys factors, light, barriers and cross-sections. Cross-sections follow Alkauskas, Yan and Van de Walle (Phys. Rev. B 90, 075202), on each method's anharmonic curves. All take HSE06's electron–phonon coupling with the bands within 26 meV of the edge, uncorrected for the cell's charge, and a point charge's Sommerfeld factor at HSE06's harmonic mean mass. That analysis is by our own code. There is no spin–orbit coupling, dispersion term, vibrational entropy or narrowing of the gap by vibrations.", "lab_check": {"result": "This kind missed most of the marks that were set before it was compared with measurements. Only its levels passed. The figures are HSE06's, mostly for Si, Ge and GaN, and no gate oxide or silicon nitride was checked.", "levels": "Passed in HSE06 and DD-r²SCAN, and missed in the other two. 55 of 57 were found, and missed by 0.13 eV on average (10% of the gap), and by up to 0.67. DD-r²SCAN's missed by 0.13, HISS's by 0.18 and r²SCAN's by 0.28. Differences within a host missed by 0.14 eV, which is 90% of their mean size, though those over 0.2 eV had the right sign in 93% of pairs. The only three in oxides (Ga₂O₃ and ZnO) were all about 0.4 eV too shallow (34 to 71% of their depth). HSE06's gaps of GaN and AlN are 8% too narrow, and the other hybrids' 5 to 16% too wide. Oxides' gaps may be further off.", "relaxation_energies": "Missed. 20 were too large by 0.17 eV on average (53% of the measured mean), as an offset and not a factor, and the other hybrids' were larger still. In GaN about 0.07 eV of that comes from how the measured ones are defined. Changes within a host were good to 28%, and those over 0.1 eV had the right sign in 96% of pairs. Ten phonon energies were 37% too low, largely as they leave out the ions beyond the cell.", "light": "Missed. All 16 energies were too low, by 0.45 eV on average (17%; DD-r²SCAN's missed by 12% and HISS's by 11%) and by up to 1.3 in ZnO, though changes over 0.2 eV within a host all had the right sign. Ten widths in GaN were within 11% on average, but their order was unreliable.", "cross_sections": "Missed badly. 30 of 44 got a value. The 16 that release under three times their relaxation energy were off by a median factor of 10, and by up to 10⁵. The other 14 were off by a median factor of about 6,000, and by up to 10¹⁰ or more, nearly all too low, as were all 7 at attractive centres.", "barriers": "Missed. The cross-sections' own had a value for only 11, which missed by 0.02 eV on average, or as much as their size. Of the 16 classical barriers on the curves, 8 were under 0.1 eV, and the rest were 0.12 to 2.3 eV. So a high barrier or a small cross-section here doesn't show that the real capture is slow."}, "known_error": "A random sample, of 69 levels of 25 defects, was repeated in HSE06 in a cell about twice as large, at one k-point. In gaps over 2 eV the levels moved by 0.3% of the gap on average, the relaxation energies by 1.5% of their mean and the barriers by 5% of theirs. In narrower gaps those were 1.3%, 7% and 27%, the last mostly in a few cases. Cross-sections typically moved under twofold, but at worst by over 10⁵ (in Ge). By the later, fuller set of those repeats, about one in nine distances between the minima, and one in seven Huang–Rhys factors, moved by 10% or more. Searching 26 crossings in all coordinates changed their barriers by about 20% of their mean, and lowered 5 by over 0.1 eV. In a small cell, VASP's HSE06 repeated 172 sums of the two relaxation energies to 0.3% of their mean in the wider gaps, and to 0.5% in the narrower. In one more it ended in another electronic state, and was 55% higher. A barrier that rests on an extended curve is rough. Searching 47 defects again, with three times the random moves, found a state that was over 0.1 eV lower at 5 of their 154 stable charges (3%), all in oxides.", "definitions": "Q is the mass-weighted distance along the straight line from the higher charge's minimum (x = 0) to the lower's (x = 1). A charge's relaxation energy is its energy at the other's structure above its own minimum. Its phonon energy is from the cell's curvature along Q about that minimum, and its Huang–Rhys factor counts the phonons in its relaxation. A barrier on the curves is the least classical energy at which the two states meet, with the carrier at its band's edge. Tunnelling or a crossing off the line can make a real activation energy far lower, and a repulsive centre's field adds to it. Marcus's is (released − λ)²/4λ, for the mean relaxation energy λ, where the two are within twofold. A capture is inverted if it releases more than the final charge's relaxation energy. Light's energies are vertical ones, between the level and that band's edge. They're given where they lie in the gap and both charges keep the carrier on the defect, and don't show that it glows. A width is at half height, for a Gaussian. It takes one vibration along the line for all those in the cell, and so is narrower than they would give wherever soft and stiff ones both take part. A cross-section is for direct capture by many phonons alone, into one final structure, and is the coefficient over √(3kT/m), with the density-of-states mass. It leaves out capture through excited or hydrogen-like states, other vibrations, Auger capture and light, so a real one can be far larger. The carrier is taken to be in its band, though many oxides trap holes by themselves. A host's atom between the sites, with an empty site beside it, has sometimes just swung aside by about 1 Å, with its bonds whole. A small v is a vacancy.", "notes_with_values_in_HSE06_unless_they_name_another_method": ["Some of these results are doubtful; see the notes after them."], "band_gap_eV": {"HSE06": 1.82, "DD-r²SCAN": 1.88, "HISS": 2.15, "r²SCAN": 1.38}, "level_above_valence_band_eV": {"HSE06": 0.58, "DD-r²SCAN": 0.66, "HISS": 0.58, "r²SCAN": 0.55}, "distance_between_the_minima_u½Å": {"HSE06": 2.02, "DD-r²SCAN": 1.97, "HISS": 1.89, "r²SCAN": 1.88}, "longest_move_of_an_atom_Å": {"HSE06": 0.14, "DD-r²SCAN": 0.14, "HISS": 0.13, "r²SCAN": 0.13}, "states": [{"charge": 0, "net_spin_μB": 3, "structure_in_HSE06": "One Ni lies on a 4-fold site of B, with 4 As at 2.24 Å.", "relaxation_energy_eV": {"HSE06": 0.16, "DD-r²SCAN": 0.17, "HISS": 0.16, "r²SCAN": 0.15}, "phonon_energy_meV": {"HSE06": 19, "DD-r²SCAN": 19, "HISS": 19, "r²SCAN": 19}, "Huang_Rhys_factor": {"HSE06": 8.8, "DD-r²SCAN": 8.7, "HISS": 8.0, "r²SCAN": 7.9}}, {"charge": -1, "net_spin_μB": 2, "structure_in_HSE06": "One Ni lies on a 4-fold site of B, with 4 As at 2.21 to 2.25 Å.", "relaxation_energy_eV": {"HSE06": 0.16, "DD-r²SCAN": 0.15, "HISS": 0.16, "r²SCAN": 0.14}, "phonon_energy_meV": {"HSE06": 18, "DD-r²SCAN": 19, "HISS": 20, "r²SCAN": 19}, "Huang_Rhys_factor": {"HSE06": 8.7, "DD-r²SCAN": 8.0, "HISS": 8.1, "r²SCAN": 7.5}}], "electron_capture": {"reaction": "Ni_B(0) + e⁻ → Ni_B(-1)", "centre": "neutral", "energy_released_eV": {"HSE06": 1.25, "DD-r²SCAN": 1.22, "HISS": 1.57, "r²SCAN": 0.82}, "barrier_rests_on_an_extended_curve_in": "HSE06, DD-r²SCAN, HISS and r²SCAN", "barrier_on_the_curves_eV": {"HSE06": 1.95, "DD-r²SCAN": 1.77, "HISS": "over 2.5", "r²SCAN": 0.8}, "Marcus's_barrier_eV": {"HSE06": 1.8, "DD-r²SCAN": 1.76, "HISS": "over 2.5", "r²SCAN": 0.77}, "emitted_light_eV": {"HSE06": 1.08, "DD-r²SCAN": 1.07, "HISS": 1.41, "r²SCAN": 0.68}, "its_width_at_0_K_eV": {"HSE06": 0.13, "HISS": 0.13}, "absorbed_light_that_frees_the_carrier_eV": {"HSE06": 1.41, "DD-r²SCAN": 1.39, "HISS": 1.73, "r²SCAN": 0.98}, "doubts_on_the_cross_section": "In HSE06 the capture releases over three times its relaxation energy, where one vibration gives far too little, and other routes usually take over.", "direct_multiphonon_cross_section_at_300_K_cm²": {"HSE06": "under 1e-24", "DD-r²SCAN": "under 1e-24", "HISS": "under 1e-24", "r²SCAN": "under 1e-24"}, "in_HSE06": {"coupling_eV_per_u½Å": 0.0021, "coupling_taken_at": "Ni_B(-1)", "Sommerfeld_factor_at_300_K": 1.0}}, "hole_capture": {"reaction": "Ni_B(-1) + h⁺ → Ni_B(0)", "centre": "attractive", "energy_released_eV": {"HSE06": 0.58, "DD-r²SCAN": 0.66, "HISS": 0.58, "r²SCAN": 0.55}, "barrier_rests_on_an_extended_curve_in": "HSE06, DD-r²SCAN, HISS and r²SCAN", "barrier_on_the_curves_eV": {"HSE06": "0.3 to 0.5, by where the extension begins", "DD-r²SCAN": 0.6, "HISS": "0.3 to 0.5, by where the extension begins", "r²SCAN": 0.28}, "Marcus's_barrier_eV": {"HSE06": 0.26, "DD-r²SCAN": 0.39, "HISS": 0.28, "r²SCAN": 0.28}, "emitted_light_eV": {"HSE06": 0.41, "DD-r²SCAN": 0.49, "HISS": 0.42, "r²SCAN": 0.4}, "its_width_at_0_K_eV": {"HSE06": 0.13, "DD-r²SCAN": 0.13, "HISS": 0.12, "r²SCAN": 0.13}, "absorbed_light_that_frees_the_carrier_eV": {"HSE06": 0.74, "DD-r²SCAN": 0.81, "HISS": 0.74, "r²SCAN": 0.7}, "doubts_on_the_cross_section": "The coupling is that of one of several orbitals of nearly the same energy, so the carrier's own may differ. An attractive centre often captures much faster through its hydrogen-like states.", "direct_multiphonon_cross_section_at_300_K_cm²": {"DD-r²SCAN": 7.7e-20, "r²SCAN": 6.9e-17}, "in_HSE06": {"coupling_eV_per_u½Å": 0.025, "coupling_taken_at": "Ni_B(0)", "Sommerfeld_factor_at_300_K": 8.2}}, "agreement_between_methods": {"the_level_lies": {"in the gap's lower half": "HSE06, DD-r²SCAN, HISS and r²SCAN"}, "the_lower_barrier_on_the_curves_is": {"the hole's": "DD-r²SCAN and r²SCAN"}, "the_electron's_capture_is": {"inverted": "HSE06, DD-r²SCAN, HISS and r²SCAN"}, "the_hole's_capture_is": {"inverted": "HSE06, DD-r²SCAN, HISS and r²SCAN"}, "range_of_λ_among_the_hybrids_as_percent_of_its_mean": 3}, "atoms_in_HSE06": {"orbital_that_takes_the_carrier": "By Löwdin's projections at x = 0.5 and one k-point, which can make like atoms differ, it has 34% on Ni1 (mostly d), 19% on As3 (mostly p) and 18% on As4 (mostly p), and 5% on the half of the atoms that is furthest from the defect.", "bonds_and_near_distances_that_change_most_Å_from_0_to_-1": ["B2–As3 2.054 → 2.022", "B1–As4 2.054 → 2.022", "As5–B1 2.062 → 2.035", "B2–As6 2.062 → 2.035", "As3–Ni1 2.236 → 2.214", "As4–Ni1 2.236 → 2.214"], "columns": "atom | place at x = 0, in Å from the defect's middle | move to x = 1, in Å | moments at x = 0 and 1, in μB", "nearest_atoms": ["Ni1 | 0.00 0.00 0.00 | 0.14 0.00 0.00 | 1.31 1.23", "As1 | -1.29 1.29 -1.29 | 0.04 -0.05 0.04 | 0.19 0.11", "As2 | -1.29 -1.29 1.29 | 0.04 0.04 -0.05 | 0.19 0.11", "As3 | 1.29 -1.29 -1.29 | -0.03 -0.06 -0.06 | 0.19 0.07", "As4 | 1.29 1.29 1.29 | -0.03 0.06 0.06 | 0.20 0.07", "B1 | 0.00 2.42 2.42 | 0.00 0.05 0.05 | 0.03 0.00", "B2 | 0.00 -2.42 -2.42 | 0.00 -0.05 -0.05 | 0.03 0.00", "As5 | 1.20 3.61 3.61 | 0.00 0.03 0.03 | 0.02 0.00", "As6 | 1.20 -3.61 -3.61 | -0.01 -0.03 -0.03 | 0.02 0.00"]}, "curves_in_HSE06": {"columns": "x | Q in u½Å | the cell's energy in eV above its own minimum, of Ni_B(0) | of Ni_B(-1). Brackets mark a point that the curve leaves out, as one charge's electrons are changing their state there or before it, and a dash one that wasn't obtained.", "points": ["-3.92 | -7.92 | 2.583 | –", "-2.86 | -5.78 | 1.396 | –", "-1.88 | -3.79 | 0.601 | –", "-0.92 | -1.85 | 0.143 | (0.194)", "0.00 | 0.00 | 0.000 | 0.162", "0.25 | 0.50 | 0.010 | 0.092", "0.50 | 1.01 | 0.041 | 0.041", "0.75 | 1.51 | 0.093 | 0.010", "1.00 | 2.02 | 0.163 | 0.000", "1.92 | 3.88 | (0.568) | 0.147", "2.85 | 5.75 | (1.168) | 0.614", "3.76 | 7.59 | – | 1.411", "4.70 | 9.48 | – | 2.605"]}, "host_crystal": {"primitive_cell_Å": ["2.3922 -2.3922 0.0000", "-2.3922 0.0000 -2.3922", "2.3922 2.3922 0.0000"], "supercell_matrix": [[-3, 0, 3], [-3, 0, -3], [-3, -6, -3]], "nearest_image_Å": 14.4, "means_over_directions_in_r²SCAN": {"optical_permittivity": 9.33, "static_permittivity": 9.39, "mean_longitudinal_optical_phonon_meV": 87}, "masses_of_one_band_and_valley_in_HSE06": {"electron": {"density_of_states": 0.35, "harmonic_mean": 0.28}, "hole": {"density_of_states": 0.47, "harmonic_mean": 0.22}}}, "notes_on_the_results": {"notes_with_values_in_HSE06_unless_they_name_another_method": ["In HSE06 the range of the hole's barrier includes an extension from a point at which two orbitals seem to mix, which tends to be too high.", "In DD-r²SCAN and r²SCAN the carrier changes its orbital on the defect between the minima. The curves keep to one orbital, so barriers beyond that change are less sure."]}, "run_times": ["HSE06 relaxation and search for lower electronic states in our DFT code, 3 runs (216 atoms): 44 to 80 s each on one H100.", "HSE06 in our DFT code: both charges' relaxations, the points of both curves, and the searches for lower electronic states (216 atoms): 467 s on one H100.", "HSE06 relaxation of the perfect supercell, and band edges in the primitive cell, in our DFT code (216 atoms): 18 s on one H100.", "HSE06 electron–phonon couplings with the band edges in our DFT code (216 atoms): 294 s on one H100.", "DD-r²SCAN in our DFT code: both charges' relaxations, the points of both curves, and the searches for lower electronic states (216 atoms): 698 s on one H100.", "DD-r²SCAN relaxation of the perfect supercell, and band edges in the primitive cell, in our DFT code (216 atoms): 16 s on one H100.", "HISS in our DFT code: both charges' relaxations, the points of both curves, and the searches for lower electronic states (216 atoms): 535 s on one H100.", "HISS relaxation of the perfect supercell, and band edges in the primitive cell, in our DFT code (216 atoms): 22 s on one H100.", "r²SCAN in our DFT code: both charges' relaxations, the points of both curves, and the searches for lower electronic states (216 atoms): 2,931 s on 32 vCPUs (Intel Xeon 6975P-C).", "r²SCAN relaxation of the perfect supercell, and band edges in the primitive cell, in our DFT code (216 atoms): 63 s on 32 vCPUs (AMD EPYC 9755)."]}